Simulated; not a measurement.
{"formula": "Mn2SnF6", "space_group": "P-31m", "property": "magnetic ground state among collinear orders", "method": {"name": "r²SCAN+U (U = 1.7 eV on Mn)", "program": "dft", "known_error": "On oxides and halides with a U in our tests, it told rightly whether a magnet has a net moment or is an antiferromagnet in 158 of 184, missed measured ordered moments by 0.3 μB on average, and gave an order to 10 of 11 that really have none. Its competing phases and elements may have used one too. Put on one zero, their energies agreed within 0.13 meV per atom in nine of ten, but about one magnetic run in fifty ended in another state."}, "notes": ["The moments are spins alone, and a site's is that within a sphere whose radius is about 0.4 of its atom's shortest bond.", "The values with spin–orbit coupling rest on a further run, with no atom moved and the spins started along c. All the others leave it out.", "In our tests on five chlorides and bromides, the gap in r²SCAN with a U was up to 1.5 eV too narrow. We have tested no fluoride, whose gap may be several eV too narrow."], "caution": "Some of these results are doubtful; see the notes after them.", "structure": {"cell": {"a": 5.593, "c": 4.993}, "sites": [["Mn", "2c", "1/3", "2/3", 0], ["Sn", "1b", 0, 0, 0.5], ["F", "6k", 0.3547, 0, 0.2231]], "relaxed_in": "r²SCAN+U (U = 1.7 eV on Mn)", "starting_structure": "a calculated one from the Alexandria database"}, "values": {"magnetic_order": "antiferromagnetic", "kind_of_order_is_decided_in_this_method": false, "net_moment_μB_per_formula_unit": 0.0, "site_moments_μB": {"Mn": [4.27, -4.27], "F": [0.05, -0.05]}, "with_spin_orbit": {"sizes_of_spin_moments_μB": {"Mn": 4.27}}, "without_it_on_the_same_k_points": {"sizes_of_spin_moments_μB": {"Mn": 4.27}}, "list_of_orders": [{"order": "the ground state's order (spins opposed in none of the Mn–Mn pairs at 3.23 Å, all at 4.99 Å and none at 6.46 Å)", "energy_meV_per_magnetic_atom": -0.5}, {"order": "parallel spins", "energy_meV_per_magnetic_atom": 0}, {"order": "spins opposed in 1/3 of the Mn–Mn pairs at 3.23 Å, all at 4.99 Å and 2/3 at 6.46 Å", "energy_meV_per_magnetic_atom": 1.6}, {"order": "spins opposed in 1/3 of the Mn–Mn pairs at 3.23 Å, none at 4.99 Å and all at 6.46 Å", "energy_meV_per_magnetic_atom": 1.7}, {"order": "spins opposed in all of the Mn–Mn pairs at 3.23 Å, all at 4.99 Å and all at 6.46 Å", "energy_meV_per_magnetic_atom": 5.2}]}, "ground_state": {"method": "r²SCAN+U", "program": "dft", "energy_above_hull_meV_per_atom": 68}, "notes_on_the_results": {"notes": ["By their coarse meshes of k-points, the list's energies can be several meV off.", "The magnetic order is undecided, since the lowest states are too close to rank with confidence. One of them has a net moment of 10.0 μB per formula unit, and the values are for another. Spins are parallel out to 3.23 Å, and opposed in all of the Mn–Mn pairs at 4.99 Å and in none at 5.59 Å. The spins form alternating (001) layers, 5.0 Å apart.", "This is the lowest state found from nine collinear starts. The list's distances and energies, per Mn, are from rougher runs with fewer k-points, on the structure relaxed from parallel spins. With the full k-points, and relaxed only where that promised a gain, this state lies 0.5 meV per Mn below parallel spins. Relaxing this order promised next to no gain, so its structure is the one to which the parallel start relaxed. The gap depends on the order: in r²SCAN+U and on the same k-points, another state, with a net moment of 10.0 μB per formula unit, has a gap that is 0.46 eV narrower. The list leaves out further states, from +1.7 up."]}}